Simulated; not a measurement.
{"property": "capture of carriers at a defect's level", "host": "diamond", "formula": "C", "space_group": "Fd-3m", "defect": "Zn on a site of C", "symbol": "Zn_C", "level": "(0/-1)", "series": ["Capture at the levels of Zn_C in diamond", "Capture at the (0/-1) level of Zn_C in diamond, alone and with a neighbouring defect", "Capture at the (0/-1) level of defects on a site of C in diamond", "Capture at the (0/-1) level of Zn on a group-IV site, in several hosts"], "method": "Every value is calculated by DFT, and not measured, in our plane-wave PAW DFT code. Each is under its method's name: the screened hybrid HSE06; DD-r²SCAN, which is r²SCAN with a share of 1/ε∞ = 0.173 of unscreened exact exchange; the middle-range hybrid HISS; or plain r²SCAN, whose gap is too narrow. The cell has 216 sites, on r²SCAN's lattice, with a shifted 2×2×2 k-mesh and smooth cutoffs centred on 390 eV (HSE06, DD-r²SCAN, HISS and r²SCAN). Each charge's start came from a search of many sites, shapes and spins in r²SCAN and HSE06. HSE06 relaxed those starts. To find two states that a downhill path joins, one charge's structure is then given the other charge and relaxed. Each method relaxed both states at those spins, and followed each along the line through the minima, with closed shells kept unpolarised. Lower electronic states were searched for at both minima's structures, and not at the other points. The points take a looser SCF tolerance than the default, which moved a test's energy by under 0.2 meV. Where the carrier leaves its orbital on the defect, the difference of the two curves is extended as a straight line. Levels have Kumagai and Oba's correction (Phys. Rev. B 89, 195205), and count from that method's own band edges. Cross-sections follow Alkauskas, Yan and Van de Walle (Phys. Rev. B 90, 075202), on each method's anharmonic curves. All take HSE06's electron–phonon coupling with the bands within 26 meV of the edge, uncorrected for the cell's charge, and a point charge's Sommerfeld factor at HSE06's harmonic mean mass. That analysis is by our own code. There is no spin–orbit coupling, dispersion term, vibrational entropy or narrowing of the gap by vibrations.", "lab_check": {"result": "This kind missed most of the marks that were set before it was compared with measurements. Only its levels passed. The figures are HSE06's, mostly for Si, Ge and GaN, and no gate oxide or silicon nitride was checked.", "levels": "Passed in HSE06 and DD-r²SCAN, and missed in the other two. 55 of 57 were found, and missed by 0.13 eV on average (10% of the gap), and by up to 0.67. DD-r²SCAN's missed by 0.13, HISS's by 0.18 and r²SCAN's by 0.28. Differences within a host missed by 0.14 eV, which is 90% of their mean size, though those over 0.2 eV had the right sign in 93% of pairs. The only three in oxides (Ga₂O₃ and ZnO) were all about 0.4 eV too shallow (34 to 71% of their depth). HSE06's gaps of GaN and AlN are 8% too narrow, and the other hybrids' 5 to 16% too wide. Oxides' gaps may be further off.", "relaxation_energies": "Missed. 20 were too large by 0.17 eV on average (53% of the measured mean), as an offset and not a factor, and the other hybrids' were larger still. In GaN about 0.07 eV of that comes from how the measured ones are defined. Changes within a host were good to 28%, and those over 0.1 eV had the right sign in 96% of pairs. Ten phonon energies were 37% too low, largely as they leave out the ions beyond the cell.", "light": "Missed. All 16 energies were too low, by 0.45 eV on average (17%; DD-r²SCAN's missed by 12% and HISS's by 11%) and by up to 1.3 in ZnO, though changes over 0.2 eV within a host all had the right sign. Ten widths in GaN were within 11% on average, but their order was unreliable.", "cross_sections": "Missed badly. 30 of 44 got a value. The 16 that release under three times their relaxation energy were off by a median factor of 10, and by up to 10⁵. The other 14 were off by a median factor of about 6,000, and by up to 10¹⁰ or more, nearly all too low, as were all 7 at attractive centres.", "barriers": "Missed. The cross-sections' own had a value for only 11, which missed by 0.02 eV on average, or as much as their size. Of the 16 classical barriers on the curves, 8 were under 0.1 eV, and the rest were 0.12 to 2.3 eV. So a high barrier or a small cross-section here doesn't show that the real capture is slow."}, "known_error": "A random sample, of 69 levels of 25 defects, was repeated in HSE06 in a cell about twice as large, at one k-point. In gaps over 2 eV the levels moved by 0.3% of the gap on average, the relaxation energies by 1.5% of their mean and the barriers by 5% of theirs. In narrower gaps those were 1.3%, 7% and 27%, the last mostly in a few cases. Cross-sections typically moved under twofold, but at worst by over 10⁵ (in Ge). By the later, fuller set of those repeats, about one in nine distances between the minima, and one in seven Huang–Rhys factors, moved by 10% or more. Searching 26 crossings in all coordinates changed their barriers by about 20% of their mean, and lowered 5 by over 0.1 eV. In a small cell, VASP's HSE06 repeated 172 sums of the two relaxation energies to 0.3% of their mean in the wider gaps, and to 0.5% in the narrower. In one more it ended in another electronic state, and was 55% higher. A barrier that rests on an extended curve is rough. Searching 47 defects again, with three times the random moves, found a state that was over 0.1 eV lower at 5 of their 154 stable charges (3%), all in oxides.", "definitions": "Q is the mass-weighted distance along the straight line from the higher charge's minimum (x = 0) to the lower's (x = 1). A charge's relaxation energy is its energy at the other's structure above its own minimum. Its phonon energy is from the cell's curvature along Q about that minimum, and its Huang–Rhys factor counts the phonons in its relaxation. A barrier on the curves is the least classical energy at which the two states meet, with the carrier at its band's edge. Tunnelling or a crossing off the line can make a real activation energy far lower, and a repulsive centre's field adds to it. Marcus's is (released − λ)²/4λ, for the mean relaxation energy λ, where the two are within twofold. A capture is inverted if it releases more than the final charge's relaxation energy. Light's energies are vertical ones, between the level and that band's edge. They're given where they lie in the gap and both charges keep the carrier on the defect, and don't show that it glows. A width is at half height, for a Gaussian. It takes one vibration along the line for all those in the cell, and so is narrower than they would give wherever soft and stiff ones both take part. A cross-section is for direct capture by many phonons alone, into one final structure, and is the coefficient over √(3kT/m), with the density-of-states mass. It leaves out capture through excited or hydrogen-like states, other vibrations, Auger capture and light, so a real one can be far larger. The carrier is taken to be in its band, though many oxides trap holes by themselves. A host's atom between the sites, with an empty site beside it, has sometimes just swung aside by about 1 Å, with its bonds whole. A small v is a vacancy.", "notes_with_values_in_HSE06_unless_they_name_another_method": ["Some of these results are doubtful; see the notes after them."], "band_gap_eV": {"HSE06": 5.29, "DD-r²SCAN": 5.59, "HISS": 6.02, "r²SCAN": 4.36}, "level_above_valence_band_eV": {"HSE06": 1.94, "DD-r²SCAN": 2.08, "HISS": 2.2, "r²SCAN": 1.54}, "distance_between_the_minima_u½Å": {"HSE06": 0.57, "DD-r²SCAN": 0.57, "HISS": 0.57, "r²SCAN": 0.56}, "longest_move_of_an_atom_Å": {"HSE06": 0.05, "DD-r²SCAN": 0.05, "HISS": 0.05, "r²SCAN": 0.05}, "states": [{"charge": 0, "net_spin_μB": 2, "structure_in_HSE06": "One Zn lies on a 4-fold site of C, with 4 C at 1.78 to 1.84 Å.", "relaxation_energy_eV": {"HSE06": 0.16, "DD-r²SCAN": 0.17, "HISS": 0.18, "r²SCAN": 0.12}, "phonon_energy_meV": {"HSE06": 64, "DD-r²SCAN": 66, "HISS": 68, "r²SCAN": 63}, "Huang_Rhys_factor": {"HSE06": 2.5, "DD-r²SCAN": 2.6, "HISS": 2.7, "r²SCAN": 1.9}}, {"charge": -1, "net_spin_μB": 1, "structure_in_HSE06": "One Zn lies on a 4-fold site of C, with 4 C at 1.78 to 1.85 Å.", "relaxation_energy_eV": {"HSE06": 0.15, "DD-r²SCAN": 0.17, "HISS": 0.19, "r²SCAN": 0.12}, "phonon_energy_meV": {"HSE06": 66, "DD-r²SCAN": 69, "HISS": 72, "r²SCAN": 65}, "Huang_Rhys_factor": {"HSE06": 2.3, "DD-r²SCAN": 2.5, "HISS": 2.7, "r²SCAN": 1.8}}], "electron_capture": {"reaction": "Zn_C(0) + e⁻ → Zn_C(-1)", "centre": "neutral", "energy_released_eV": {"HSE06": 3.36, "DD-r²SCAN": 3.51, "HISS": 3.82, "r²SCAN": 2.81}, "barrier_rests_on_an_extended_curve_in": "HSE06, DD-r²SCAN, HISS and r²SCAN", "barrier_on_the_curves_eV": {"HSE06": "over 2.5", "DD-r²SCAN": "over 2.5", "HISS": "over 2.5", "r²SCAN": "over 2.5"}, "Marcus's_barrier_eV": {"HSE06": "over 2.5", "DD-r²SCAN": "over 2.5", "HISS": "over 2.5", "r²SCAN": "over 2.5"}, "emitted_light_eV": {"HSE06": 3.2, "DD-r²SCAN": 3.34, "HISS": 3.63, "r²SCAN": 2.69}, "its_width_at_0_K_eV": {"DD-r²SCAN": 0.24, "HISS": 0.27, "r²SCAN": 0.12}, "absorbed_light_that_frees_the_carrier_eV": {"HSE06": 3.52, "DD-r²SCAN": 3.68, "HISS": 4.0, "r²SCAN": 2.93}, "doubts_on_the_cross_section": "In HSE06 the capture releases over three times its relaxation energy, where one vibration gives far too little, and other routes usually take over. The coupling is that of one of several orbitals of nearly the same energy, so the carrier's own may differ.", "direct_multiphonon_cross_section_at_300_K_cm²": {"HSE06": "under 1e-24", "DD-r²SCAN": "under 1e-24", "HISS": "under 1e-24", "r²SCAN": "under 1e-24"}, "in_HSE06": {"coupling_eV_per_u½Å": 0.021, "coupling_taken_at": "Zn_C(-1)", "Sommerfeld_factor_at_300_K": 1.0}}, "hole_capture": {"reaction": "Zn_C(-1) + h⁺ → Zn_C(0)", "centre": "attractive", "energy_released_eV": {"HSE06": 1.94, "DD-r²SCAN": 2.08, "HISS": 2.2, "r²SCAN": 1.54}, "barrier_rests_on_an_extended_curve_in": "HSE06, DD-r²SCAN, HISS and r²SCAN", "barrier_on_the_curves_eV": {"HSE06": "over 2.5", "DD-r²SCAN": "over 2.5", "HISS": "over 2.5", "r²SCAN": "over 2.5"}, "Marcus's_barrier_eV": {"HSE06": "over 2.5", "DD-r²SCAN": "over 2.5", "HISS": "over 2.5", "r²SCAN": "over 2.5"}, "emitted_light_eV": {"HSE06": 1.77, "DD-r²SCAN": 1.9, "HISS": 2.02, "r²SCAN": 1.42}, "its_width_at_0_K_eV": {"HSE06": 0.24, "DD-r²SCAN": 0.25, "HISS": 0.26}, "absorbed_light_that_frees_the_carrier_eV": {"HSE06": 2.09, "DD-r²SCAN": 2.25, "HISS": 2.39, "r²SCAN": 1.66}, "doubts_on_the_cross_section": "In HSE06 the capture releases over three times its relaxation energy, where one vibration gives far too little, and other routes usually take over. The coupling is that of one of several orbitals of nearly the same energy, so the carrier's own may differ. An attractive centre often captures much faster through its hydrogen-like states.", "direct_multiphonon_cross_section_at_300_K_cm²": {"HSE06": "under 1e-24", "DD-r²SCAN": "under 1e-24", "HISS": "under 1e-24", "r²SCAN": "under 1e-24"}, "in_HSE06": {"coupling_eV_per_u½Å": 0.043, "coupling_taken_at": "Zn_C(-1)", "Sommerfeld_factor_at_300_K": 16.0}}, "agreement_between_methods": {"the_level_lies": {"in the gap's lower half": "HSE06, DD-r²SCAN, HISS and r²SCAN"}, "the_lower_barrier_on_the_curves_is": {"neither, within 0.05 eV or both too high": "HSE06, DD-r²SCAN, HISS and r²SCAN"}, "the_electron's_capture_is": {"inverted": "HSE06, DD-r²SCAN, HISS and r²SCAN"}, "the_hole's_capture_is": {"inverted": "HSE06, DD-r²SCAN, HISS and r²SCAN"}, "range_of_λ_among_the_hybrids_as_percent_of_its_mean": 17}, "atoms_in_HSE06": {"orbital_that_takes_the_carrier": "By Löwdin's projections at x = 0.5 and one k-point, which can make like atoms differ, it has 39% on C4 (mostly p), 13% on C2 (mostly p), 8% on C1 (mostly p) and 8% on Zn1 (mostly d), and 4% on the half of the atoms that is furthest from the defect.", "bonds_and_near_distances_that_change_most_Å_from_0_to_-1": ["C4–Zn1 1.843 → 1.784", "C11–C8 1.541 → 1.518", "C6–C2 1.508 → 1.485", "C12–C9 1.541 → 1.518", "C5–C1 1.507 → 1.485", "C10–C7 1.541 → 1.526"], "columns": "atom | place at x = 0, in Å from the defect's middle | move to x = 1, in Å | moments at x = 0 and 1, in μB", "nearest_atoms": ["Zn1 | 0.00 0.00 0.00 | 0.02 0.03 0.03 | 0.32 0.17", "C1 | -0.95 1.06 -1.06 | -0.02 -0.04 0.00 | 0.10 0.04", "C2 | -0.95 -1.06 1.06 | -0.02 0.00 -0.04 | 0.11 0.04", "C3 | 1.11 -1.05 -1.04 | -0.01 0.01 0.01 | 0.32 0.32", "C4 | 1.11 1.04 1.04 | 0.01 -0.01 -0.02 | 0.32 0.04", "C5 | -1.75 0.03 -1.81 | -0.01 0.00 -0.01 | 0.02 0.00", "C6 | -1.75 -1.82 0.03 | -0.02 -0.01 0.00 | 0.02 0.00", "C7 | 0.06 1.80 1.80 | 0.02 0.00 0.00 | 0.03 0.01", "C8 | 1.86 1.80 0.01 | 0.02 0.01 0.02 | 0.03 0.00", "C9 | 1.86 0.00 1.81 | 0.02 0.02 0.01 | 0.03 0.00", "C10 | 0.95 2.69 2.70 | 0.00 0.00 0.00 | 0.03 0.01", "C11 | 2.75 2.69 0.89 | 0.01 0.01 -0.01 | 0.03 0.00", "C12 | 2.75 0.89 2.70 | 0.01 -0.01 0.01 | 0.03 0.00"]}, "curves_in_HSE06": {"columns": "x | Q in u½Å | the cell's energy in eV above its own minimum, of Zn_C(0) | of Zn_C(-1). Brackets mark a point that the curve leaves out, as one charge's electrons are changing their state there or before it, and a dash one that wasn't obtained.", "points": ["-4.22 | -2.40 | 2.591 | –", "-3.06 | -1.74 | 1.391 | –", "-1.97 | -1.12 | 0.591 | –", "-0.93 | -0.53 | 0.136 | (0.288)", "0.00 | 0.00 | 0.000 | (0.154)", "0.25 | 0.14 | 0.010 | 0.092", "0.50 | 0.28 | 0.040 | 0.042", "0.75 | 0.43 | 0.091 | 0.011", "1.00 | 0.57 | 0.163 | 0.000", "1.91 | 1.09 | (0.241) | 0.147", "2.83 | 1.61 | – | 0.612", "3.73 | 2.12 | – | 1.413", "4.65 | 2.65 | – | 2.614"]}, "host_crystal": {"primitive_cell_Å": ["0.0000 1.7799 -1.7799", "-1.7799 -1.7799 0.0000", "0.0000 1.7799 1.7799"], "supercell_matrix": [[-3, 0, 3], [-3, 0, -3], [-3, -6, -3]], "nearest_image_Å": 10.7, "means_over_directions_in_r²SCAN": {"optical_permittivity": 5.78, "static_permittivity": 5.78}, "masses_of_one_band_and_valley_in_HSE06": {"electron": {"density_of_states": 0.48, "harmonic_mean": 0.37}, "hole": {"density_of_states": 0.61, "harmonic_mean": 0.33}}}, "notes_on_the_results": {"notes_with_values_in_HSE06_unless_they_name_another_method": ["In the search for starts Zn_C(0) had another spin within 0.1 eV, so its spin is undecided.", "In HSE06 and r²SCAN the carrier changes its orbital on the defect between the minima. The curves keep to one orbital, so barriers beyond that change are less sure."]}, "run_times": ["HSE06 relaxation and search for lower electronic states in our DFT code, 3 runs (216 atoms): 28 to 30 s each on one H100.", "HSE06 in our DFT code: both charges' relaxations, the points of both curves, and the searches for lower electronic states (216 atoms): 238 s on one H100.", "HSE06 relaxation of the perfect supercell, and band edges in the primitive cell, in our DFT code (216 atoms): 9 s on one H200.", "HSE06 electron–phonon couplings with the band edges in our DFT code (216 atoms): 136 s on one H100.", "DD-r²SCAN in our DFT code: both charges' relaxations, the points of both curves, and the searches for lower electronic states (216 atoms): 275 s on one H100.", "DD-r²SCAN relaxation of the perfect supercell, and band edges in the primitive cell, in our DFT code (216 atoms): 15 s on one H200.", "HISS in our DFT code: both charges' relaxations, the points of both curves, and the searches for lower electronic states (216 atoms): 227 s on one H100.", "HISS relaxation of the perfect supercell, and band edges in the primitive cell, in our DFT code (216 atoms): 27 s on one H200.", "r²SCAN in our DFT code: both charges' relaxations, the points of both curves, and the searches for lower electronic states (216 atoms): 1,100 s on 32 vCPUs (AMD EPYC 9755).", "r²SCAN relaxation of the perfect supercell, and band edges in the primitive cell, in our DFT code (216 atoms): 27 s on 32 vCPUs (Intel Xeon)."]}